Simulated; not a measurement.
{"formula": "Bi4V2O11", "space_group": "P2_1/c", "property": "Bader charges", "method": {"name": "r²SCAN, with Bader's analysis of the density", "program": "our DFT code", "known_error": "In our tests on over 100 crystals, our DFT code's and VASP's mean charges of an element differed by 0.01 e in the median, and by about 0.3 e at most, in perchlorates, where our DFT code's match a calculation with all the electrons."}, "notes": ["Sites are numbered by element in the order of the structure's list, and are given only where an element's atoms differ by 0.05 e or more.", "A Bader charge is not an oxidation state: in a salt it's usually smaller, and in an alloy it also counts how the atoms share the space.", "Our own script averages the atoms' charges, and gives any maximum of the density on a bond between two like atoms of a non-metal or metalloid to those atoms.", "The values leave out spin–orbit coupling."], "caution": "The crystal's structure or ground state is in some doubt; see the notes after the results.", "structure": {"cell": {"a": 8.013, "b": 11.344, "c": 5.701, "beta": 108.53}, "sites": [["Bi", "4e", 0.3385, 0.1267, 0.4814], ["Bi", "4e", 0.339, 0.6256, 0.3877], ["V", "4e", 0.0184, 0.6139, 0.7243], ["O", "2a", 0, 0, 0], ["O", "4e", 0.1136, 0.7256, 0.629], ["O", "4e", 0.1632, 0.5551, 0.9838], ["O", "4e", 0.1884, 0.1523, 0.774], ["O", "4e", 0.4924, 0.7465, 0.241], ["O", "4e", 0.4946, 0.5059, 0.7468]], "relaxed_in": "r²SCAN", "starting_structure": "a calculated one from the Materials Project"}, "values": {"mean_charges_e": {"Bi": 2.01, "V": 2.26, "O": -1.14}, "charges_of_unlike_sites_e": {"O1": -1.15, "O2": -1.02, "O3": -1.1, "O4": -1.11, "O5": -1.24, "O6": -1.24}, "mean_basin_volumes_Å3": {"Bi": 18.5, "V": 7.3, "O": 14.3}}, "ground_state": {"method": "r²SCAN", "program": "our DFT code", "energy_above_hull_meV_per_atom": 6, "magnetic_order": "none"}, "notes_on_the_results": {"notes": ["The remaining notes are on the crystal's structure and ground state.", "The crystal's relaxation began in space group P2_1 with 34 atoms in the primitive cell, and ended within 0.03 Å of the higher symmetry of space group P2_1/c.", "Such an estimate is often off by about 10 meV per atom. The estimate rests on a structure that a learned potential relaxed, and DFT didn't.", "Without spin–orbit coupling, a wide gap in r²SCAN of an oxide of Bi is typically within about 10% of the measured edge of absorption."]}, "run_times": {"this_property": ["Our DFT code, r²SCAN single point with Bader charges (34 atoms, 90 k-points): 43 s on 16 vCPUs (AMD EPYC)."]}}